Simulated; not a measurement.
{"title": "Diffusion of Bi through IrAl, by Ir vacancies", "series": ["Bi in intermetallic compounds, on a host atom's site", "Guests in IrAl, on the Ir site"], "method": "Plane-wave PAW DFT in our DFT code, in a neutral periodic cell of the ideal crystal, of fixed size, at 0 K, with no zero-point energy or spin–orbit coupling. The learned potential PET-OMat-S 1.0 proposed starting structures, and gives none of the values. r²SCAN relaxed them with quicker settings: a 2×2×2 k-mesh, a smearing of 0.2 eV, coarser grids, larger cores for a host's late metals, and plane waves that fade out around 390 eV. r²SCAN's energies are single points at those structures, on a 5×5×5 mesh (interpolated from a coarser one) with that cutoff at 570 eV and a search for lower electronic and magnetic states, and are extrapolated from a smearing of 0.1 eV to none. PBEsol, RPBE and optB86b-vdW gave single points on the coarse mesh, with spin only where r²SCAN has moments and with those structures stretched to each one's own lattice, and take r²SCAN's correction for the mesh. As a second code, VASP repeated r²SCAN's single points on the coarse mesh, at 600 eV and with its own PAW datasets, and takes the same correction. It's left out where its run seems to have lost the guest's moment, or didn't converge.", "search": "The potential found 7 forms and tried 47 paths between them. r²SCAN then made 8 relaxations, screened the saddles that could matter by single points, and made 3 climbing-image elastic bands, from bent starts. No saddle's vibrations were calculated. The search allows one vacancy, within 5.4 Å of the guest, and at most one host atom on a wrong site, so it leaves out clusters of vacancies. This is diffusion through the perfect lattice, while in a real film grain boundaries are often much faster.", "definitions": "The migration barrier is the highest saddle of the lowest path found on which the guest can travel without end, over the defect's lowest form. The pair has to travel as a whole, so the vacancy must also get round the guest, or leave it and come back. A binding energy is positive where the two attract. The activation energies are the highest saddle over the lone guest on its site, with and without the cost of making the vacancy, and hold at low temperature while few guests are paired. But where a vacancy costs less than the binding energy, most guests on these sites are paired in equilibrium, so the one with equilibrium vacancies counts from the pair, and equals the migration barrier. Clusters aren't allowed for. A guest that prefers another sort of site has to pay that difference too. A removed host atom joins its own pure element (face-centred cubic Ir; face-centred cubic Al), so energies for different sites aren't for one equilibrium. A relaxation volume is by how much the defect would swell a free crystal, and directions are on the conventional cell's three axes.", "known_errors": "Against measurements, the main method's activation energies with equilibrium vacancies, taken at a pure element's chemical potential or midway between the two and not at these records' narrower limits, were 51% off on average (2.25 eV, and at worst 101% too high, for Mo in MoSi₂) for 10 cases in TiC, ZrC, NbC, NiAl, MoSi₂, TiSi₂, CoSi₂ and TiN, and 9 were too high. That misses our mark for the values. The other functionals erred alike. The cell's size and the search's limits explain a part. The rest, which wasn't tested, is probably that real samples are off stoichiometry, and diffuse by clusters of defects or along boundaries. So diffusion in a real film may be many decades faster. The barrier wasn't checked apart from the other terms. In tests, a final mesh 1.6 times as dense moved 9 barriers by 0.01 eV on average (0.4% of their size, and 0.03 eV at most), and 21 vacancies' formation energies by 0.03 eV on average (1.4% of their size, and 0.13 eV at most). Cells of twice the size moved 14 barriers by 0.09 eV on average (3.0% of their size, and 0.39 eV at most), and 12 vacancies' formation energies by 0.07 eV on average (2.3% of their size, and 0.29 eV at most). VASP in our DFT code's place moved 7 barriers by 0.01 eV on average (0.3% of their size, and 0.02 eV at most), and 4 vacancies' formation energies by 0.01 eV on average (0.3% of their size, and 0.02 eV at most). The search can miss a lower path or form. Of 53 routes that a test searched again, twice as hard and with other potentials, 4 ended with a saddle or a resting form over 0.1 eV lower, and 2 with one that much higher, by up to 23% of the barrier. Binding energies are less sure in proportion. The denser mesh moved 7 of them by 0.03 eV on average (9% of their size, and 0.06 eV at most), and the larger cells moved 10 by 0.04 eV (10%, and 0.14 eV at most).", "doubts": ["Some of these results are doubtful; see the notes after them."], "host": {"name": "IrAl", "structure": "CsCl type", "space_group": "Pm-3m (221)", "r²SCAN lattice constants, Å": [2.994, 2.994, 2.994], "r²SCAN bulk modulus, GPa": 250, "supercell": "108 sites, at least 12.7 Å from their images", "formation energy, eV per atom": {"r²SCAN": -1.04, "PBEsol": -0.93, "RPBE": -0.92, "optB86b-vdW": -0.93, "r²SCAN in VASP": -1.04}, "r²SCAN mean Bader charges, e": {"Ir": -2.33, "Al": 2.33}}, "values": {"migration barrier, eV": {"r²SCAN": 4.23, "PBEsol": 4.07, "RPBE": 3.62, "optB86b-vdW": 3.72, "r²SCAN in VASP": 4.21}, "vacancy's formation energy, eV": {"against pure Ir": {"r²SCAN": 0.61, "PBEsol": 0.62, "RPBE": 0.56, "optB86b-vdW": 0.57, "r²SCAN in VASP": 0.65}}, "binding energy of the lowest pair, eV": {"r²SCAN": 0.45, "PBEsol": 0.37, "RPBE": 0.32, "optB86b-vdW": 0.34, "r²SCAN in VASP": 0.45}, "activation energy at a fixed concentration of vacancies, eV": {"r²SCAN": 3.78, "PBEsol": 3.7, "RPBE": 3.3, "optB86b-vdW": 3.38, "r²SCAN in VASP": 3.76}, "r²SCAN binding energy of a pair 5.19 Å apart, eV": 0.45, "the path's highest hop that moves the guest": {"in which": "an atom of Al moves 2.46 Å and the guest moves 2.22 Å", "its top over the lowest pair, eV": {"r²SCAN": 1.42, "PBEsol": 1.39, "RPBE": 1.34, "optB86b-vdW": 1.4, "r²SCAN in VASP": 1.42}}, "directions": "That barrier is for travel in all three dimensions.", "agreement": "r²SCAN, PBEsol, RPBE and optB86b-vdW put the migration barrier from 3.62 to 4.23 eV, a spread of 14% of r²SCAN's value."}, "rates": {"about": "Each is log₁₀ of a rate in s⁻¹, as ν exp(−E/kT) with that functional's energy. ν is 3.4 THz, the frequency in a sine-shaped well of the limiting hop's r²SCAN height, length and mass. That leaves out the entropy and the number of equivalent hops, which can add two or more decades, and an error of 0.1 eV is 0.75 decades at 400 °C.", "one pair's passages over the highest saddle": {"100 °C": {"r²SCAN": -44.6, "PBEsol": -42.5, "RPBE": -36.4, "optB86b-vdW": -37.7}, "400 °C": {"r²SCAN": -19.1, "PBEsol": -18.0, "RPBE": -14.6, "optB86b-vdW": -15.3}, "800 °C": {"r²SCAN": -7.3, "PBEsol": -6.6, "RPBE": -4.5, "optB86b-vdW": -4.9}}}, "the lowest form, in r²SCAN": {"form": "The guest is on a site of Ir, 0.24 Å from its centre. Empty site: Ir (4.9 Å from the guest).", "guest's nearest atoms' distances, Å": {"Al": [2.7, 2.71, 2.71, 2.79, 2.79, 2.8, 2.87, 2.91], "Ir": [2.9, 2.9, 2.9, 3.18, 3.18, 3.19]}, "guest's Bader charge, e": -0.31, "guest's Bader volume, Å³": 20.9, "guest's moment, μB": 0.0, "relaxation volume, Å³": 9.7, "atoms around the guest (x y z from it, Å)": "Al 1.75 1.46 1.45; Al -1.46 -1.75 1.45; Al -1.46 1.46 -1.75; Al 1.71 -1.71 1.41; Al 1.70 1.41 -1.71; Al -1.41 -1.70 -1.71; Al 1.66 -1.66 -1.66; Ir -2.89 -0.13 -0.14; Ir 0.13 2.89 -0.14; Ir 0.13 -0.13 2.90; Al -1.68 1.68 1.68; Ir 0.13 -3.17 -0.13; Ir 3.17 -0.13 -0.13; Ir 0.13 -0.13 -3.18"}, "the highest saddle, in r²SCAN": {"on a hop in which": "an atom of Ir moves 3.06 Å", "guest's nearest atoms' distances, Å": {"Al": [2.72, 2.72, 2.83, 2.88, 2.88, 2.92, 2.96, 3.04], "Ir": [2.74, 2.74, 2.86, 3.34, 3.44, 3.45]}, "guest's Bader charge, e": -0.13, "guest's Bader volume, Å³": 21.3, "guest's moment, μB": 0.0, "relaxation volume, Å³": 19.7, "atoms around the guest (x y z from it, Å)": "Al 2.04 -1.35 1.19; Al -1.19 -1.35 -2.04; Ir -2.68 0.17 -0.52; Ir 0.52 0.17 2.68; Al -2.00 -0.25 1.99; Ir 0.41 -2.80 -0.41; Al 1.95 1.78 1.14; Al -1.14 1.78 -1.95; Al 1.85 -1.30 -1.85; Al -1.35 2.26 1.35; Al 1.79 1.69 -1.79; Ir 0.38 3.30 -0.38; Ir 3.42 0.24 -0.35; Ir 0.35 0.24 -3.42"}, "path": {"about": "Energies here are r²SCAN's with the quicker settings, over form A, which is the lowest with the final ones. These hops can be repeated without end, and each round advances the guest by 2.12 Å along [1 1 0] on average.", "forms": {"A": {"energy, eV": 0.0, "form": "The guest is on a site of Ir, 0.24 Å from its centre. Empty site: Ir (4.9 Å from the guest)."}, "B": {"energy, eV": 0.21, "form": "The guest is on a site of Ir, 0.06 Å from its centre. Empty site: Ir (4.2 Å from the guest)."}, "C": {"energy, eV": 0.95, "form": "The guest is on a site of Al, 0.33 Å from its centre. Empty or shared site: Ir (2.3 Å from the guest). An atom of Al (2.8 Å from the guest) stands on a site of Ir."}}, "hops": [{"from": "A", "to": "B", "in which": "an atom of Ir moves 3.06 Å", "top, eV": 4.28}, {"from": "B", "to": "C", "in which": "an atom of Al moves 2.46 Å and the guest moves 2.22 Å", "top, eV": 1.36}, {"from": "C", "to": "C", "in which": "an atom of Al moves 2.67 Å and an atom of Al moves 2.67 Å", "top, eV": 3.17}, {"from": "C", "to": "B", "in which": "an atom of Al moves 2.46 Å and the guest moves 2.22 Å", "top, eV": 1.36}, {"from": "B", "to": "A", "in which": "an atom of Ir moves 3.06 Å", "top, eV": 4.28}]}, "notes_on_the_results": {"doubts": ["In r²SCAN this ideal crystal would gain by forming vacancies at any chemical potentials, so a real one probably differs from it, and nothing is given for an equilibrium.", "In r²SCAN the guest and a vacancy on the Ir sites still attract by 0.45 eV when 5.19 Å apart. If that comes from the cell's size, that site's solution, binding and activation energies are off by up to as much.", "A host atom's hop limits the path, and atoms can take wrong sites well under its top. Cycles with two host atoms on wrong sites weren't tried, so the barrier is an upper bound."]}, "run_times": ["r²SCAN relaxation of the perfect supercell, in our DFT code (108 atoms): 48 s on 16 vCPUs (AMD EPYC).", "r²SCAN single points at the full cutoff, on the fine mesh with a search for lower electronic states, and on the coarse mesh, in our DFT code, 6 runs (107 to 108 atoms): 36 to 44 s each on one H100.", "single points in PBEsol, RPBE, optB86b-vdW, in our DFT code, 4 runs (107 to 108 atoms): 10 to 22 s each on one H100.", "relaxations of a reference crystal or molecule in each functional, in our DFT code, 8 runs (1 to 6 atoms): 6 to 101 s each on 8 vCPUs (AMD EPYC, AMD EPYC 9755).", "a search for forms and paths with the learned potential PET-OMat-S 1.0, which only proposes structures (107 atoms): 491 s on 8 vCPUs (AMD EPYC).", "a stretch of the search for the lowest path, which is many r²SCAN relaxations and elastic bands, in our DFT code (107 atoms): 82 s on one H100.", "a search for single sites' forms with the learned potential PET-OMat-S 1.0, which only proposes structures, 2 runs (107 to 108 atoms): 28 to 259 s each on 4 vCPUs (AMD EPYC, Intel Xeon).", "r²SCAN relaxations of one site, in our DFT code, 2 runs (107 to 108 atoms): 35 to 66 s each on 8 vCPUs (AMD EPYC, AMD EPYC 9755)."]}